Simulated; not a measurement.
{"formula": "Ba3(AsO4)2", "space_group": "R-3m", "property": "point defect", "of": {"defect": "interstitial O"}, "method": {"name": "HSE06 supercell at one k-point, with the atoms held where r²SCAN left them after a search in PBEsol, and corrected for its size", "program": "VASP 6.6.1, with our DFT code for the band gap and the permittivities, and pydefect 0.10.1 for the correction", "known_error": "This sort of defect wasn't checked systematically, but donors' levels deeper than 0.1 eV were 0.3 eV from measured ones on average, and anion vacancies' 0.5 eV."}, "notes": ["Charges from +2 to −2 were calculated, in a supercell of 52 atoms whose images lie 9.7 Å apart. There, at one mean-value k-point, away from Γ, VASP relaxed 18 defect structures with PBEsol, and then, with r²SCAN, the best at each charge that the defect held. A relaxation stops, often at its first step in the second functional, once it is predicted to gain under 4 meV more in the first or 8 meV in the second, and that gain is counted. One that runs out of steps may have up to 50 meV left. The size correction (after Kumagai and Oba) uses a static permittivity of 10 to 23 by axis.", "Each charge's spin was chosen at a k-point that splits degenerate levels, and in PBEsol unless another came close there, so a higher one may be the true one. Only its likeliest places were calculated, so a lower one may have been missed. Only the nearest neighbours are listed, so longer bonds may be left out.", "The remaining notes are on the crystal's structure and ground state.", "The gap in r²SCAN is typically 20 to 30% too narrow, by our tests."], "caution": "Some of these results are doubtful; see the notes after them.", "structure": {"cell": {"a": 5.783, "c": 21.291}, "sites": [["Ba", "3a", 0, 0, 0], ["Ba", "6c", 0, 0, 0.2061], ["As", "6c", 0, 0, 0.4071], ["O", "6c", 0, 0, 0.3279], ["O", "18h", 0.1595, 0.8405, 0.5659]], "relaxed_in": "r²SCAN", "starting_structure": "a measured one from the Crystallography Open Database"}, "values": {"host_band_gap_eV": 6.28, "stable_charges": [2, 1, 0, -2], "further_charges_may_be_stable": true, "transition_levels": [{"charges": "+2/+1", "above_valence_band_eV": 0.83, "below_conduction_band_eV": 5.45}, {"charges": "+1/0", "above_valence_band_eV": 1.41, "below_conduction_band_eV": 4.87}, {"charges": "0/-2", "above_valence_band_eV": 3.1, "below_conduction_band_eV": 3.18}]}, "ground_state": {"method": "r²SCAN", "program": "our DFT code", "energy_above_hull_meV_per_atom": 0, "magnetic_order": "none"}, "notes_on_the_results": {"notes": ["VASP then ran HSE06 on five of the defect's structures and on the perfect cell, with the atoms held. Those are the states that were stable in r²SCAN or might become so, and the hybrid hasn't tested any other charge. The valence-band top is the perfect cell's highest level, moved by r²SCAN's step from its k-point to the true top, and the gap of 6.3 eV is HSE06's by our DFT code.", "As the Fermi level rises through the gap, the defect's charge goes from +2 to +1, then 0, then −2. (+2/+1) lies 0.83 eV above the valence-band top and 5.45 eV below the conduction-band bottom. (+1/0) lies 1.41 eV above the valence-band top and 4.87 eV below the conduction-band bottom. (0/−2) lies 3.10 eV above the valence-band top and 3.18 eV below the conduction-band bottom. It takes more than one electron at once, but there the charge −1 lies 0.05 eV higher, so near that a negative U isn't shown.", "Counting from the valence-band top, the study from r²SCAN's energies, in the same gap, has (+2/+1) at 0.67 eV; (+1/0) at 1.47 eV; (0/−1) at 2.95 eV; (−1/−2) at 3.11 eV.", "At a charge of −2, it has 1 As at 1.83 Å and 1 Ba at 2.68 Å, and 2 O atoms have moved 0.8 Å away from it. At a charge of 0, it has 1 O at 1.54 Å. At a charge of +1, with one unpaired electron and 59% of the atoms' spin on one O, it has 1 O at 1.38 Å. At a charge of +2, it has 2 O at 1.44 to 1.50 Å, and one O atom has moved 0.7 Å towards it.", "At a charge of +1, HSE06 leaves a force of 1.6 eV/Å, net of any in the perfect cell, on an atom, so that state might gain up to some tenths of an eV by relaxing.", "In r²SCAN another spin lay about as low at a charge of +2. The hybrid wasn't run with that spin, so such a charge may be more stable than it seems here.", "In the study in r²SCAN, the last hole at a charge of +2 is bound hardly more deeply, if at all, than one that traps itself in the perfect crystal, which gains 0.98 eV with its self-interaction avoided. So it may belong or pass to the host, and that charge may not be stable. HSE06 often makes so wide a gap too narrow, by a few tenths of an eV or, in the widest, by over 2 eV, so levels may lie further from one edge or both than is given, and one just inside the true gap may be missed."]}, "run_times": {"this_property": ["Our DFT code, r²SCAN single point (13 atoms, 4×4×4 k-mesh): 7 s on 4 vCPUs (AMD EPYC).", "Our DFT code, HSE06 single point with band energies (13 atoms, 25 k-points, bands at 1 k-point): 20 s on 16 vCPUs (AMD EPYC).", "Our DFT code, r²SCAN single point with band energies (13 atoms, 108 k-points, bands at 4 k-points): 11 s on 4 vCPUs (AMD EPYC).", "Our DFT code, r²SCAN DFPT Γ-point phonons, permittivity and Born charges with their ground state (13 atoms, 4×4×4 k-mesh, further k-points of its own for the field's response): 24 s on 16 vCPUs (AMD EPYC).", "pydefect, finite-size charge corrections, 22 runs: 1 to 4 s each on 4 vCPUs, summing to 52 s.", "Its runs, timed or not, include those on the perfect crystal, and the semilocal search for the defect's structures."]}}